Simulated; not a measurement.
{"material": "amorphous SiO₂/largely crystalline HfO₂ with an oxide layer of Ho, at 10.9×10¹⁴ cations/cm²", "family": "thinner and thicker dipole layers between amorphous silica and largely crystalline hafnia", "design": {"dopant": "Ho", "codopant": null, "share": 50, "cations": 12}, "added_cations_1e14_per_cm2": {"Ho": 10.88}, "method": "Learned potentials made this structure. NEP89 quenched the two films, and PET-MAD relaxed them, and then, with every mass set to 25 u, melted the middle of the stack at 5000 K, held it at 3200 K for 4.5 ps, cooled it to 1400 K in 9 ps and then to 100 K, and relaxed it. r²SCAN in our DFT code at 500 eV (PAW, Γ point, dipole correction) then relaxed it for up to 12 steps, towards 0.12 eV/Å. Atoms tagged 0 stayed where the potentials put them, and those tagged 2 moved as one body. The undoped stacks' and crystalline oxides' values were calculated beforehand in our DFT code, with the same PAW files. A threshold shift is the vacuum step of a blank, which is the same stack with a layer of HfO₂, less this stack's. The learned potential is poor for open 4f shells, so it melted Y in place of Ho, and only the DFT relaxation tells the two apart. There Ho is trivalent, with its 4f electrons held in the core, so their levels are left out of the gap. The blank's layer has as many cations as this one. What HSE06 adds to the blank is taken from a blank with eight. No cell was tested for whether bonds still join the silica to the hafnia.", "check_against_measurements": "At this dose the method failed its check. With La, Al and Y, mean shifts from the blank were 0.37 V off, where predicting no shift gives 0.29, though the three came out in the measured order. From the stack with no layer, which wasn't the check's zero, they were 0.20 V off. The measured values were interpolated or scaled from other doses, and the other elements and quantities are unchecked at this one. No measured shift was compared for Ho.", "limits": "There is no silicon channel, gate metal or fixed charge, and the layer was put at the interface by hand. The potentials have no explicit long-range electrostatics. PET-MAD's energies favour large dipoles more than r²SCAN's do, so it probably exaggerates differences between layers. The slab's free faces can set its gap. The melt's height is fixed by an assumed volume for each oxide, which the added thickness mostly repeats.", "note": "This is one small glass. Its step scatters from glass to glass by 0.6 to 1.2 V, depending on the layer, so only the mean of many is a prediction. A state's shares are as our DFT code divides it among the atoms, and another division would give other shares.", "caution": "Some of these results are doubtful; see the notes after them.", "zero_of_the_shifts": "The blank only adds HfO₂ to HfO₂, which should shift nothing, yet its vacuum step lies 0.41 ± 0.05 V from that of the stack with no layer, for an unknown cause. So the zero of these shifts is unsure by about that much, and those from the blank were mostly more negative than the measured ones.", "threshold_shift_of_all_cells_V": {"mean": -0.715, "standard_error": 0.075, "cells": 128, "mean_from_the_stack_with_no_layer": -0.305}, "r2SCAN": {"vacuum_step_hafnia_less_silica_eV": -1.37, "slab_gap_eV": 4.074, "highest_filled_state_shares": {"O": 0.94, "Si": 0.0, "Hf": 0.01, "Ho": 0.05}, "lowest_empty_state_shares": {"O": 0.41, "Si": 0.0, "Hf": 0.59, "Ho": 0.0}, "threshold_shift_V": -0.485, "largest_force_left_eV_per_angstrom": 0.092, "dopants": {"Ho": {"effective_coordination_number": 5.14, "oxygen_bond_angstrom": 2.236, "share_of_its_oxygens_on_Si": 0.4, "share_of_its_oxygens_on_Hf": 0.6}}, "Si_O_Si_bridges": 41, "oxygens_on_one_Si": 14, "O_O_bonds": 0}, "structure_from_the_learned_potentials": {"cell_angstrom": [10.5, 10.5, 31.0], "elements": "O O Si O O Si O Si Si O O O Si O O O O O O O O O O Si O O O O O Si Si O Si Si O O O O Si O O O O Si Si O Si Si Si O O Si Si O Si O O O Si O O O Si O Si O O Si O O O Si O O Hf O O O Hf O Hf O O O O O O Hf O O Hf O O O O O Hf O Hf O Hf O Hf O Hf Hf O Hf Hf Hf O Hf O O Hf O O Hf O Hf O Hf O O O O O O O O Hf Hf O Hf O O O O Hf O Hf O O O O O O Ho O O O Ho O O O Ho O Ho O O Ho O Ho O Ho O Ho Ho Ho Ho O O O Ho", "tags": "101110010000011110111100011001100101111000100010100000101101001000011010121221211211122112111121122211222212222121212122112212211112111222211212111111111111111111111111111111", "positions_angstrom": [[6.492, 7.288, 11.344], [4.267, 9.809, 8.938], [3.054, 0.577, 11.638], [10.275, 2.213, 13.463], [2.473, 9.698, 10.863], [1.011, 0.326, 6.891], [6.202, 9.382, 7.018], [7.915, 9.6, 13.039], [4.406, 6.244, 7.359], [1.91, 1.123, 5.789], [3.037, 5.492, 7.75], [6.726, 3.792, 5.33], [10.164, 8.204, 6.778], [1.054, 6.377, 10.208], [6.657, 1.418, 10.888], [6.894, 0.415, 13.261], [8.364, 3.172, 11.836], [7.624, 4.59, 7.748], [7.338, 2.506, 15.127], [9.262, 9.681, 13.836], [3.121, 1.355, 10.169], [4.586, 0.399, 12.227], [8.337, 10.475, 8.008], [10.288, 6.881, 9.32], [7.386, 8.302, 9.057], [1.89, 3.996, 9.482], [8.092, 9.304, 11.455], [5.408, 3.419, 7.612], [9.9, 5.67, 8.314], [5.88, 1.36, 12.308], [5.844, 7.367, 12.842], [10.489, 1.35, 7.596], [3.357, 1.663, 6.316], [1.546, 4.9, 10.784], [8.288, 2.269, 6.676], [0.269, 4.125, 11.472], [2.713, 4.99, 11.868], [5.575, 2.843, 12.868], [7.762, 7.977, 10.571], [9.252, 4.658, 5.826], [2.946, 2.609, 7.597], [0.332, 9.541, 6.165], [4.389, 8.096, 13.112], [2.288, 4.052, 7.925], [7.985, 3.82, 6.358], [8.599, 2.178, 9.312], [7.613, 2.646, 10.483], [4.647, 9.438, 7.397], [2.852, 10.405, 9.417], [0.233, 6.815, 6.143], [1.908, 10.267, 8.115], [6.268, 4.406, 8.601], [8.918, 1.454, 7.915], [4.84, 5.424, 5.994], [5.889, 2.548, 15.821], [10.433, 8.205, 8.392], [1.782, 8.647, 14.064], [6.626, 3.87, 10.059], [7.622, 9.087, 7.671], [9.095, 7.066, 10.442], [4.16, 0.255, 6.544], [5.475, 5.844, 8.568], [9.834, 3.491, 12.597], [4.175, 7.852, 7.15], [10.364, 5.351, 6.781], [8.543, 8.26, 6.619], [1.026, 4.237, 6.924], [3.241, 7.991, 14.312], [2.929, 6.428, 14.664], [4.233, 2.712, 5.4], [6.87, 8.42, 13.653], [5.255, 3.833, 6.015], [0.278, 7.827, 21.98], [6.711, 0.777, 25.61], [6.179, 2.639, 21.517], [6.714, 4.276, 25.62], [1.46, 0.775, 25.61], [7.949, 7.99, 21.732], [2.755, 9.517, 25.241], [1.328, 3.248, 17.567], [7.451, 5.965, 21.575], [9.481, 2.524, 23.851], [0.981, 5.536, 19.359], [6.617, 1.898, 19.759], [7.923, 3.815, 21.502], [9.152, 7.776, 25.662], [6.759, 6.023, 23.658], [2.886, 2.31, 16.393], [5.359, 7.591, 22.03], [6.756, 9.526, 23.653], [0.907, 5.897, 21.363], [2.984, 0.354, 21.171], [7.59, 9.611, 19.661], [3.775, 5.877, 19.061], [6.76, 2.533, 23.656], [8.536, 7.48, 18.233], [9.49, 2.397, 21.477], [1.508, 6.021, 23.658], [2.758, 2.52, 25.244], [6.712, 7.778, 25.611], [7.029, 9.836, 21.602], [6.218, 5.949, 20.027], [8.007, 9.523, 25.236], [4.228, 9.519, 23.851], [0.094, 0.774, 24.136], [8.008, 2.522, 25.24], [7.751, 4.195, 18.026], [8.008, 6.023, 25.243], [2.756, 6.018, 25.246], [0.093, 7.773, 24.137], [3.901, 7.77, 25.668], [2.448, 4.15, 19.109], [3.906, 4.269, 25.67], [6.894, 9.707, 16.568], [5.342, 7.771, 24.14], [0.682, 9.638, 19.808], [4.23, 6.021, 23.857], [7.918, 2.254, 18.172], [1.459, 7.77, 25.613], [0.096, 4.274, 24.141], [2.674, 4.749, 21.255], [1.755, 9.295, 21.442], [9.152, 0.771, 25.662], [9.479, 9.525, 23.845], [9.299, 6.063, 20.604], [3.9, 0.765, 25.664], [1.51, 2.53, 23.657], [2.664, 7.513, 21.053], [0.475, 1.007, 22.053], [1.502, 2.557, 20.046], [4.308, 6.151, 21.083], [5.347, 4.273, 24.144], [2.243, 3.624, 14.982], [2.443, 2.198, 21.689], [4.195, 2.645, 20.682], [4.232, 2.523, 23.857], [1.506, 9.522, 23.654], [9.156, 4.272, 25.664], [5.342, 0.771, 24.138], [9.42, 2.058, 19.564], [6.744, 8.529, 18.065], [1.463, 4.273, 25.619], [10.161, 5.284, 16.288], [9.48, 6.024, 23.854], [0.137, 4.121, 22.058], [2.18, 1.12, 12.806], [5.754, 5.874, 13.415], [0.71, 0.198, 14.008], [3.937, 8.724, 15.604], [5.577, 7.053, 17.299], [9.435, 1.776, 17.005], [5.601, 5.013, 17.925], [8.187, 0.901, 21.89], [4.927, 9.27, 18.824], [6.045, 1.99, 17.343], [3.701, 4.55, 13.694], [1.496, 7.651, 17.114], [3.503, 7.88, 17.799], [4.643, 1.566, 15.313], [2.883, 0.887, 17.916], [5.571, 9.998, 15.025], [5.425, 4.109, 15.597], [0.674, 1.156, 18.346], [5.438, 4.534, 22.059], [0.812, 6.855, 15.407], [1.259, 1.188, 15.847], [7.144, 4.174, 13.762], [10.462, 3.206, 15.579], [9.489, 5.531, 18.305], [4.578, 0.946, 19.205], [3.896, 3.506, 17.835], [9.343, 4.546, 13.743], [5.534, 0.697, 22.023], [9.389, 8.326, 20.093]]}, "structure_after_r2SCAN": {"cell_angstrom": [10.5, 10.5, 31.0], "elements": "O O Si O O Si O Si Si O O O Si O O O O O O O O O O Si O O O O O Si Si O Si Si O O O O Si O O O O Si Si O Si Si Si O O Si Si O Si O O O Si O O O Si O Si O O Si O O O Si O O Hf O O O Hf O Hf O O O O O O Hf O O Hf O O O O O Hf O Hf O Hf O Hf O Hf Hf O Hf Hf Hf O Hf O O Hf O O Hf O Hf O Hf O O O O O O O O Hf Hf O Hf O O O O Hf O Hf O O O O O O Ho O O O Ho O O O Ho O Ho O O Ho O Ho O Ho O Ho Ho Ho Ho O O O Ho", "tags": "101110010000011110111100011001100101111000100010100000101101001000011010121221211211122112111121122211222212222121212122112212211112111222211212111111111111111111111111111111", "positions_angstrom": [[6.466, 7.291, 11.308], [4.267, 9.809, 8.938], [3.013, 0.484, 11.663], [10.246, 2.163, 13.427], [2.471, 9.622, 10.844], [1.011, 0.326, 6.891], [6.202, 9.382, 7.018], [7.865, 9.579, 13.036], [4.406, 6.244, 7.359], [1.91, 1.123, 5.789], [3.037, 5.492, 7.75], [6.726, 3.792, 5.33], [10.164, 8.204, 6.778], [1.044, 6.364, 10.207], [6.596, 1.373, 10.807], [6.876, 0.42, 13.213], [8.318, 3.094, 11.82], [7.624, 4.59, 7.748], [7.232, 2.512, 15.105], [9.199, 9.636, 13.855], [3.074, 1.31, 10.217], [4.562, 0.346, 12.234], [8.337, 10.475, 8.008], [10.288, 6.881, 9.32], [7.386, 8.302, 9.057], [1.865, 3.978, 9.473], [8.084, 9.291, 11.456], [5.408, 3.419, 7.612], [9.9, 5.67, 8.314], [5.849, 1.329, 12.246], [5.782, 7.355, 12.79], [10.489, 1.35, 7.596], [3.357, 1.663, 6.316], [1.511, 4.877, 10.777], [8.288, 2.269, 6.676], [0.223, 4.107, 11.459], [2.682, 4.966, 11.849], [5.55, 2.812, 12.792], [7.756, 7.969, 10.568], [9.252, 4.658, 5.826], [2.946, 2.609, 7.597], [0.332, 9.541, 6.165], [4.312, 8.068, 13.016], [2.288, 4.052, 7.925], [7.985, 3.82, 6.358], [8.599, 2.178, 9.312], [7.571, 2.608, 10.46], [4.647, 9.438, 7.397], [2.844, 10.377, 9.426], [0.233, 6.815, 6.143], [1.908, 10.267, 8.115], [6.268, 4.406, 8.601], [8.918, 1.454, 7.915], [4.84, 5.424, 5.994], [5.764, 2.588, 15.754], [10.433, 8.205, 8.392], [1.673, 8.612, 13.954], [6.61, 3.858, 10.055], [7.622, 9.087, 7.671], [9.089, 7.058, 10.437], [4.16, 0.255, 6.544], [5.475, 5.844, 8.568], [9.785, 3.437, 12.567], [4.175, 7.852, 7.15], [10.364, 5.351, 6.781], [8.543, 8.26, 6.619], [1.026, 4.237, 6.924], [3.144, 7.987, 14.203], [2.862, 6.424, 14.584], [4.233, 2.712, 5.4], [6.778, 8.425, 13.619], [5.255, 3.833, 6.015], [0.147, 7.952, 21.817], [6.622, 0.887, 25.456], [6.085, 2.748, 21.362], [6.625, 4.386, 25.466], [1.371, 0.885, 25.457], [7.846, 8.104, 21.57], [2.666, 9.627, 25.088], [1.19, 3.3, 17.456], [7.318, 6.087, 21.42], [9.392, 2.635, 23.697], [0.837, 5.635, 19.211], [6.532, 1.893, 19.66], [7.823, 3.916, 21.337], [9.063, 7.887, 25.509], [6.67, 6.133, 23.504], [2.787, 2.364, 16.335], [5.274, 7.663, 21.876], [6.667, 9.636, 23.499], [0.792, 6.025, 21.207], [2.889, 0.443, 20.994], [7.484, 9.675, 19.502], [3.66, 5.986, 18.915], [6.671, 2.643, 23.502], [8.411, 7.538, 18.077], [9.412, 2.53, 21.326], [1.419, 6.131, 23.504], [2.669, 2.63, 25.09], [6.623, 7.888, 25.458], [6.981, 9.969, 21.454], [6.107, 6.063, 19.85], [7.918, 9.633, 25.083], [4.139, 9.629, 23.697], [0.005, 0.884, 23.983], [7.919, 2.633, 25.087], [7.63, 4.266, 17.918], [7.919, 6.134, 25.09], [2.667, 6.128, 25.092], [0.004, 7.884, 23.984], [3.812, 7.881, 25.514], [2.303, 4.267, 18.952], [3.817, 4.379, 25.516], [6.691, 9.802, 16.462], [5.253, 7.881, 23.987], [0.523, 9.754, 19.659], [4.141, 6.131, 23.704], [7.787, 2.318, 18.04], [1.37, 7.88, 25.46], [0.008, 4.384, 23.987], [2.563, 4.853, 21.097], [1.607, 9.419, 21.28], [9.063, 0.881, 25.508], [9.39, 9.635, 23.691], [9.176, 6.181, 20.452], [3.811, 0.876, 25.51], [1.421, 2.64, 23.503], [2.526, 7.618, 20.923], [0.408, 1.104, 21.898], [1.38, 2.676, 19.928], [4.187, 6.262, 20.925], [5.258, 4.383, 23.991], [2.134, 3.634, 14.884], [2.347, 2.31, 21.541], [4.104, 2.734, 20.546], [4.143, 2.633, 23.703], [1.417, 9.632, 23.5], [9.066, 4.382, 25.51], [5.252, 0.881, 23.984], [9.313, 2.217, 19.418], [6.612, 8.571, 17.929], [1.374, 4.383, 25.465], [10.071, 5.299, 16.198], [9.391, 6.134, 23.7], [0.044, 4.242, 21.91], [2.144, 0.972, 12.855], [5.708, 5.862, 13.357], [0.623, 0.168, 14.055], [3.824, 8.765, 15.477], [5.474, 7.084, 17.132], [9.322, 1.819, 16.904], [5.491, 5.069, 17.805], [8.137, 1.015, 21.763], [4.788, 9.264, 18.709], [5.85, 2.162, 17.316], [3.65, 4.565, 13.68], [1.426, 7.65, 16.96], [3.429, 7.885, 17.63], [4.54, 1.588, 15.246], [2.806, 1.042, 17.921], [5.423, 10.047, 14.88], [5.334, 4.145, 15.449], [0.562, 1.246, 18.256], [5.347, 4.659, 21.895], [0.751, 6.809, 15.288], [1.17, 1.19, 15.854], [7.069, 4.143, 13.703], [10.375, 3.225, 15.52], [9.344, 5.6, 18.174], [4.457, 0.904, 19.23], [3.722, 3.729, 17.622], [9.259, 4.475, 13.709], [5.447, 0.792, 21.866], [9.261, 8.401, 19.917]]}, "notes_on_the_results": {"known_limit": "Where our DFT code holds a lanthanide's 4f shell in the core, it uses pslibrary's PAW files with an added f projector. That projector was set by agreement with VASP, so a repeat in VASP isn't wholly independent. "}, "run_times": ["melt and quench of 2 cells with the learned potential PET-MAD, 64 runs (174 atoms): 2,765 to 5,926 s each on 4 vCPUs (AMD EPYC, Intel Xeon).", "r²SCAN relaxation in our DFT code, 128 runs (174 atoms): 174 to 1,104 s each on 16 vCPUs (AMD EPYC, Intel Xeon).", "HSE06 single point in our DFT code, 4 runs (174 atoms): 585 to 1,023 s each on 16 vCPUs (AMD EPYC, Intel Xeon)."]}